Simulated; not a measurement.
{"step": "H in the O vacancy → the vacancy + H on a nearby anion, in a cell of charge +1", "site": "a vacancy of O", "place": "3.7 Å into the amorphous Al₂O₃ from interface 1, monolayer MoS₂ under amorphous Al₂O₃", "stack": "amorphous Al₂O₃ on monolayer MoS₂", "series": ["the reactions of one O vacancy (at O154, a vacancy of O) in a stack of amorphous Al₂O₃ on monolayer MoS₂, by the reagent", "the step H in the O vacancy → the vacancy + H on a nearby anion, in a cell of charge +1, at the O vacancy of amorphous Al₂O₃ in a stack of amorphous Al₂O₃ on monolayer MoS₂, by its depth at interface 1, monolayer MoS₂ under amorphous Al₂O₃"], "model": "The clean cell has 210 atoms and is 12.7 × 11.0 Å in the plane. It repeats 6 Å of monolayer MoS₂ and 13 Å of amorphous Al₂O₃, with no vacuum. The periodic stack alternates unstrained monolayer MoS₂ with amorphous Al₂O₃, whose outermost O atoms are 11 Å apart, across van der Waals gaps. The oxide's faces have 2.9 hydroxyl groups per nm². The oxide was melted and quenched alone, between flat walls, on the learned potential NEP89, and then annealed on the learned potential PET-MAD, while a restraint kept the film from polarising along the normal. This one was chosen from 8 that r²SCAN+rVV10 relaxed, by their energies, gaps, built-in fields and odd coordinations. r²SCAN+rVV10 aged it by keeping whichever of 168 local disturbances lowered it, and relaxed its atoms and its period. It is one model of many possible local structures. The disorder of so small a cell leaves a built-in field of about 0.4 V/nm in the film, in HSE06, which shifts its levels with depth.", "method": "Plane-wave PAW DFT in our DFT code, with waves that fade out about a cutoff of 510 eV and end at 561, the one k-point (¼, ¼, ¼) and 0.01 eV of Gaussian smearing. A model of springs sketched routes for this step, with its possible partners and the sides from which they meet. A learned potential followed those, and proposed 4 routes. The meta-GGA r²SCAN took a single point at each one's top, and relaxed the ends of the lowest 3, with all atoms free in a fixed lattice. It ran a climbing-image nudged elastic band of five inner images on 1 of them. The screened hybrid HSE06 then relaxed that route's ends and band again. The values in the double range-separated hybrid HISS are single points on HSE06's structures. In this stack r²SCAN has rVV10 and HSE06 has D3(BJ), and the others have no dispersion. A charge's periodic images are removed by this study's own solution of Komsa and Pasquarello's model for layered dielectrics. A band edge is the bulk's in the same functional, lined up by the potential in its layer. In the model that corrects for periodic images, the sheet has its bulk crystal's permittivities over one layer's spacing, and a further 0.6 Å of vacuum, with smoothed edges, parts it from the insulator on each side. That width was fitted to the far atoms' potentials in 58 charged states of such stacks with glasses, and in five with h-BN. Every functional's start, top and end were solved with a search for lower electronic states. This is one step at one site of one model, and another mechanism can be lower. The energies have no vibrations, tunnelling or temperature.", "known_errors": "Against 10 measured activation energies of H₂'s reaction with dangling bonds and of the H's loss, with zero-point terms, HSE06 was 0.35 eV off on average (16% of their size). That missed our marks, but beat predicting no change between like cases. The others' mean misses were: HISS 0.36 eV (17%), r²SCAN 0.39 eV (18%). At the Si and Ge of a channel, its barriers counted from H₂ in the gas were on average 0.33 eV too low (21%), and its energies to free an H atom 0.48 eV too high (18%). Some of the measured barriers count from H₂ dissolved in the oxide, which could move that first error by 0.1 eV (6%) either way. Those are all in Si, SiGe, SiC or SiO₂, and no other material's, passivant's or step's energy was checked. In 162 cases drawn at random, a wider search from another seed found a top over 0.1 eV lower in r²SCAN for 11, by up to 1.05 eV (65% of its barrier). In 124 cases, VASP's r²SCAN barrier on the same structures differed by 0.01 eV on average (0.9%).", "conventions": "The reaction energy is the end's less the start's. Each is this route's own local minimum, with the reactants or the products side by side, and their lowest form can lie well under it. Atoms keep their numbers in the clean stack, but for added ones and the site's own H, which follow those, and z runs across the layers. Each near atom is given in one periodic image, so a bond may cross the cell's edge. An IAO charge is an atom's charge in our DFT code's intrinsic atomic orbitals. This thin cell's gap is wider than the bulk's, so it can hold a carrier on atoms that it would leave in a thick layer.", "bonds_in_HSE06": {"broken": ["Al49–O129", "Al82–H211", "Al99–O135", "Al99–O137"], "formed": ["Al64–O137", "Al82–Al99", "Al102–O137", "Al108–O135", "O115–H211"]}, "barrier_eV": {"HSE06": 3.08, "HISS": 3.4, "r²SCAN": 3.05}, "reverse_barrier_eV": {"HSE06": 0.32, "HISS": 0.37, "r²SCAN": 0.22}, "reaction_energy_eV": {"HSE06": 2.76, "HISS": 3.03, "r²SCAN": 2.83}, "agreement_of_the_functionals": {"spread_of_the_barrier": "0.35 eV, or 11% of HSE06's barrier", "all_give_the_reaction_energy_one_sign": true}, "paths": {"HSE06": {"distance_along_it_angstrom": [0.0, 1.12, 1.93, 2.99, 4.06, 4.7, 5.23], "uncorrected_energy_eV": [0.0, 0.0, 0.14, 0.61, 3.06, 2.78, 2.74], "lengths_angstrom": {"Al49–O129": [2.14, 2.16, 2.26, 2.49, 2.53, 2.56, 2.58], "Al60–H211": [2.29, 2.28, 2.47, 2.38, 2.04, 2.14, 2.2], "Al64–O137": [2.54, 2.52, 2.41, 2.16, 2.15, 2.14, 2.11], "Al82–Al99": [3.18, 3.2, 3.1, 2.98, 2.79, 2.73, 2.73], "Al82–H211": [1.71, 1.71, 1.73, 1.85, 2.24, 2.61, 2.76], "Al99–O135": [1.89, 1.89, 2.11, 2.85, 3.01, 3.05, 3.08], "Al99–O137": [1.91, 1.91, 1.96, 2.15, 2.28, 2.36, 2.41], "Al102–O137": [2.54, 2.54, 2.39, 2.23, 2.18, 2.14, 2.12], "Al108–O135": [2.58, 2.58, 2.31, 2.07, 2.07, 2.07, 2.07], "O115–H211": [2.85, 2.84, 2.91, 2.49, 1.24, 1.0, 0.98]}}, "r²SCAN": {"distance_along_it_angstrom": [0.0, 0.91, 1.84, 2.66, 3.75, 4.42, 4.88], "uncorrected_energy_eV": [0.0, 0.01, 0.26, 0.67, 3.03, 2.83, 2.8], "lengths_angstrom": {"Al49–O129": [2.14, 2.15, 2.37, 2.51, 2.54, 2.56, 2.58], "Al60–H211": [2.25, 2.25, 2.46, 2.33, 2.03, 2.13, 2.2], "Al64–O137": [2.55, 2.52, 2.37, 2.15, 2.14, 2.14, 2.11], "Al82–Al99": [3.2, 3.21, 3.03, 2.99, 2.81, 2.75, 2.75], "Al82–H211": [1.72, 1.72, 1.76, 1.87, 2.28, 2.61, 2.76], "Al99–O135": [1.9, 1.9, 2.48, 2.9, 3.03, 3.07, 3.1], "Al99–O137": [1.91, 1.92, 1.99, 2.17, 2.3, 2.37, 2.42], "Al102–O137": [2.56, 2.54, 2.35, 2.23, 2.19, 2.15, 2.13], "Al108–O135": [2.59, 2.56, 2.21, 2.09, 2.09, 2.09, 2.09], "O115–H211": [2.83, 2.84, 2.88, 2.44, 1.23, 1.01, 0.99]}}}, "hydrogen's_vibrations_in_r²SCAN": {"moving_atoms_with_all_others_held": ["H211"], "harmonic_modes_per_cm": {"start": [771, 920, 1482], "top": ["1070i", 1130, 1312], "end": [751, 1138, 3207]}, "zero_point_energy_to_add_eV": {"barrier": {"H": -0.045, "D": -0.032}, "reverse_barrier": {"H": -0.165, "D": -0.116}, "reaction_energy": {"H": 0.119, "D": 0.084}}}, "rates": {"about": "Estimates as (kT/h) exp(−barrier/kT), with any zero-point term above, and with no entropy or tunnelling. They are for atoms that already lie as at that end, so the supply of a reactant isn't in them. A barrier under 0.15 eV has none, nor has a path with no top between its ends, or an end that is held or that lies over a dip. The isotope ratio is from the harmonic partition functions of the modes above. An error of 0.1 eV is a factor of 18 at 125 °C, and of 6 at 400 °C.", "forward at 125 °C": {"log10_per_second": {"HSE06": -25.5, "HISS": -29.5, "r²SCAN": -25.1}, "spread_in_decades": 4.4, "rate_over_that_with_D_for_every_moving_H": 1.6}, "forward at 400 °C": {"log10_per_second": {"HSE06": -9.6, "HISS": -12.0, "r²SCAN": -9.4}, "spread_in_decades": 2.6, "rate_over_that_with_D_for_every_moving_H": 1.5}, "reverse at 125 °C": {"log10_per_second": {"HSE06": 11.0, "HISS": 10.3}, "spread_in_decades": 0.7, "rate_over_that_with_D_for_every_moving_H": 4.3}, "reverse at 400 °C": {"log10_per_second": {"HSE06": 12.0, "HISS": 11.6}, "spread_in_decades": 0.4, "rate_over_that_with_D_for_every_moving_H": 2.5}}, "electrons_in_HSE06": {"gap of monolayer MoS₂, eV": 2.12, "start": {"iao_charges": {"H211": -0.27, "Al99": 1.26, "Al82": 1.23, "Al60": 1.31, "O115": -0.91}}, "top": {"iao_charges": {"H211": 0.22, "Al99": 0.96, "Al82": 1.06, "Al60": 1.28, "O115": -0.8}, "localised orbitals over the valence edge of monolayer MoS₂": [{"eV": 0.31, "spin": "both", "filling": 1.0, "largest_shares": {"H211": 0.23, "Al99": 0.17, "Al82": 0.11, "O115": 0.11}}]}, "end": {"iao_charges": {"H211": 0.39, "Al99": 0.88, "Al82": 1.01, "Al60": 1.23, "O115": -0.73}, "localised orbitals over the valence edge of monolayer MoS₂": [{"eV": 0.6, "spin": "both", "filling": 1.0, "largest_shares": {"Al99": 0.27, "Al82": 0.19, "O136": 0.09, "H211": 0.09}}]}}, "ends_in_HSE06": {"start": [{"atom": "H211", "bonds_angstrom": {"Al82": 1.709}}, {"atom": "Al99", "bonds_angstrom": {"O129": 1.809, "O184": 1.844, "O122": 1.847, "O135": 1.892, "O137": 1.914}}, {"atom": "Al82", "bonds_angstrom": {"O136": 1.701, "H211": 1.709, "O134": 1.79, "O124": 1.812}, "bond_angles_degrees": [85.2, 102.3, 109.3, 109.6, 120.9, 125.8]}, {"atom": "Al60", "bonds_angstrom": {"O115": 1.815, "O140": 1.817, "O195": 1.85, "O148": 1.889, "O147": 1.981}}, {"atom": "O115", "bonds_angstrom": {"Al90": 1.749, "Al60": 1.815, "Al59": 1.861}, "bond_angles_degrees": [94.7, 123.1, 142.2]}], "end": [{"atom": "H211", "bonds_angstrom": {"O115": 0.982}}, {"atom": "Al99", "bonds_angstrom": {"O122": 1.805, "O129": 1.807, "O184": 1.845, "Al82": 2.732}, "bond_angles_degrees": [94.7, 94.8, 99.1, 110.4, 120.1, 134.2]}, {"atom": "Al82", "bonds_angstrom": {"O136": 1.711, "O134": 1.802, "O124": 1.821, "Al99": 2.732}, "bond_angles_degrees": [85.4, 92.8, 108.8, 118.2, 121.8, 132.8]}, {"atom": "Al60", "bonds_angstrom": {"O140": 1.784, "O148": 1.838, "O195": 1.849, "O147": 1.952, "O115": 1.984}}, {"atom": "O115", "bonds_angstrom": {"H211": 0.982, "Al90": 1.87, "Al60": 1.984, "Al59": 2.096}, "bond_angles_degrees": [89.1, 90.7, 95.7, 98.8, 123.4, 142.9]}]}, "near_atoms_in_HSE06_angstrom": {"start": {"H211": [0.87, -0.88, 0.1], "O115": [-0.59, 1.56, 0.2], "Al60": [0.83, 1.11, 1.23], "Al82": [1.32, -0.82, -1.55], "Al90": [-0.46, 1.87, -1.51], "O134": [0.94, 0.88, -1.98], "Al99": [1.09, -2.77, 0.95], "O195": [-0.51, 0.6, 2.41], "Al59": [-1.83, 1.47, 1.59], "O140": [2.23, 1.69, 0.24], "O122": [-0.15, -2.12, 2.15], "O148": [1.85, 0.07, 2.44], "O146": [-2.17, 1.26, -2.01], "O118": [-3.13, 0.56, 0.56], "O136": [0.6, -2.11, -2.39], "Al93": [0.23, -0.75, 3.27], "O124": [3.05, -0.3, -1.68], "O129": [-0.1, -3.74, 0.0], "O137": [2.37, -2.86, -0.47], "O147": [1.25, 2.64, 2.42], "O184": [2.52, -2.34, 2.04], "Al64": [0.33, -3.66, -1.74], "O117": [-1.59, 3.15, 2.11], "Al76": [2.6, 3.23, 1.09], "Al79": [2.5, 1.49, 3.36], "Al102": [4.29, -1.49, -1.4], "Al49": [-2.15, -4.24, -0.37], "Al108": [3.68, -3.07, 0.85], "O135": [1.65, -4.44, 1.65]}, "top, those over 0.1 Å from the start": {"H211": [0.0, 0.0, 0.0], "O115": [-0.45, 1.14, 0.13], "Al60": [0.99, 1.18, 1.34], "Al90": [-0.38, 1.8, -1.59], "O134": [1.04, 0.88, -2.06], "Al99": [1.0, -2.12, 0.86], "O195": [-0.4, 0.77, 2.52], "O122": [-0.21, -1.9, 2.17], "O136": [0.7, -2.12, -2.43], "Al93": [0.24, -0.65, 3.37], "O129": [0.27, -3.65, 0.24], "O137": [2.52, -2.86, -0.68], "O147": [1.38, 2.67, 2.45], "O184": [2.42, -2.37, 1.99], "Al64": [0.68, -3.58, -1.53], "O117": [-1.43, 3.13, 1.95], "Al76": [2.71, 3.28, 1.11], "Al79": [2.62, 1.49, 3.41], "Al102": [4.22, -1.65, -1.29], "Al108": [3.52, -3.31, 0.85], "O135": [2.25, -4.76, 1.59]}, "end, those over 0.1 Å from the start": {"H211": [-0.66, 0.43, -0.04], "O115": [-0.58, 1.41, 0.07], "Al60": [0.97, 1.11, 1.27], "Al90": [-0.41, 1.89, -1.73], "Al99": [0.99, -2.09, 0.89], "O195": [-0.46, 0.69, 2.37], "Al59": [-1.87, 1.53, 1.71], "O122": [-0.21, -1.95, 2.23], "O136": [0.7, -2.08, -2.39], "Al93": [0.23, -0.64, 3.35], "O129": [0.33, -3.65, 0.26], "O137": [2.59, -2.9, -0.73], "O184": [2.43, -2.4, 2.0], "Al64": [0.74, -3.56, -1.51], "O117": [-1.46, 3.2, 2.04], "Al102": [4.2, -1.66, -1.31], "Al108": [3.54, -3.32, 0.83], "O135": [2.3, -4.8, 1.58]}}, "other_routes_in_r²SCAN": ["Its end relaxed to the start's bonds, or most of the way."], "run_times": ["r²SCAN relaxation in our DFT code (210 atoms): 71 s on 16 vCPUs (AMD EPYC).", "r²SCAN single point with a search for lower states in our DFT code, 4 runs (210 atoms): 210 to 457 s each on 16 vCPUs (AMD EPYC, Intel Xeon).", "sketches of the reaction's routes from a model of springs: 6 s on 2 vCPUs (AMD EPYC).", "searches for saddles and their ends with a learned potential, and not DFT (210 atoms): 44 s on one shared H100.", "r²SCAN single point in our DFT code, 4 runs (210 atoms): 37 to 89 s each on 16 vCPUs (AMD EPYC, Intel Xeon).", "r²SCAN relaxation of a reaction's end in our DFT code, 6 runs (210 atoms): 101 to 220 s each on 16 vCPUs (AMD EPYC, AMD EPYC 9R45, Intel Xeon 6975P-C).", "r²SCAN elastic band in our DFT code (210 atoms): 599 s on 16 vCPUs (AMD EPYC).", "HSE06 relaxation in our DFT code (210 atoms): 489 s on 16 vCPUs (AMD EPYC).", "HSE06 single point with a search for lower states in our DFT code (210 atoms): 40 s on one H200.", "HSE06 relaxation of a reaction's end in our DFT code (210 atoms): 17 s on one H100.", "HSE06 relaxation of a reaction's end in our DFT code (210 atoms): 548 s on 16 vCPUs (AMD EPYC).", "HSE06 elastic band in our DFT code (210 atoms): 4,584 s on 16 vCPUs (Intel Xeon).", "HSE06 single point with a search for lower states in our DFT code, 3 runs (210 atoms): 1,601 to 1,899 s each on 16 vCPUs (Intel Xeon, Intel Xeon 6975P-C).", "HISS single point with a search for lower states in our DFT code, 3 runs (210 atoms): 1,499 to 2,474 s each on 16 vCPUs (AMD EPYC, Intel Xeon).", "HISS single point with a search for lower states in our DFT code (210 atoms): 93 s on one H200.", "r²SCAN displacements of hydrogen in our DFT code, 3 runs (210 atoms): 131 to 306 s each on 16 vCPUs (AMD EPYC, Intel Xeon)."]}